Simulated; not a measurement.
{"material": "amorphous SiO₂/largely crystalline HfO₂ with an oxide layer of 50% Ho and 50% W", "family": "dipole layers between amorphous silica and largely crystalline hafnia", "design": {"dopant": "W", "codopant": "Ho", "share": 50}, "added_cations_1e14_per_cm2": {"Ho": 3.63, "W": 3.63}, "method": "Learned potentials made this structure. NEP89 quenched the two films, and PET-MAD relaxed them, and then, with every mass set to 25 u, melted the middle of the stack at 5000 K, held it at 3200 K for 4.5 ps, cooled it to 1400 K in 9 ps and then to 100 K, and relaxed it. r²SCAN in our DFT code at 500 eV (PAW, Γ point, dipole correction) then relaxed it for up to 12 steps, towards 0.12 eV/Å. Atoms tagged 0 stayed where the potentials put them, and those tagged 2 moved as one body. The undoped stacks' and crystalline oxides' values were calculated beforehand in our DFT code, with the same PAW files. A threshold shift is the vacuum step of a blank, which is the same stack with a layer of HfO₂, less this stack's. The learned potential is poor for open 4f shells, so it melted Y in place of Ho, and only the DFT relaxation tells the two apart. There Ho is trivalent, with its 4f electrons held in the core, so their levels are left out of the gap.", "check_against_measurements": "This method missed its check: for six elements, differences between mean shifts were 0.32 V off, where 0.25 was allowed and predicting no change gives 0.44. That supports a large change's direction, and not its size. The other quantities are unchecked. No measured shift was compared for Ho. No measured shift was compared for W.", "limits": "There is no silicon channel, gate metal or fixed charge, and the layer was put at the interface by hand. The potentials have no explicit long-range electrostatics. PET-MAD's energies favour large dipoles more than r²SCAN's do, so it probably exaggerates differences between layers. The slab's free faces can set its gap. The melt's height is fixed by an assumed volume for each oxide, which the added thickness mostly repeats.", "note": "This is one small glass. Its step scatters from glass to glass by 0.6 to 1.2 V, depending on the layer, so only the mean of many is a prediction. A state's shares are as our DFT code divides it among the atoms, and another division would give other shares.", "caution": "Some of these results are doubtful; see the notes after them.", "zero_of_the_shifts": "The blank only adds HfO₂ to HfO₂, which should shift nothing, yet its vacuum step lies 0.26 ± 0.05 V from that of the stack with no layer, for an unknown cause. So the zero of these shifts is unsure by about that much, and those from the blank were mostly more negative than the measured ones. This layer's mean shift is negative from the blank and positive from the stack with no layer, so the calculation doesn't show which way it moves a threshold.", "threshold_shift_of_all_cells_V": {"mean": -0.226, "standard_error": 0.082, "cells": 126, "mean_from_the_stack_with_no_layer": 0.037}, "r2SCAN": {"vacuum_step_hafnia_less_silica_eV": -0.427, "slab_gap_eV": 2.072, "highest_filled_state_shares": {"O": 0.95, "Si": 0.0, "Hf": 0.05, "Ho": 0.0, "W": 0.0}, "lowest_empty_state_shares": {"O": 0.39, "Si": 0.03, "Hf": 0.0, "Ho": 0.0, "W": 0.58}, "threshold_shift_V": -1.398, "largest_force_left_eV_per_angstrom": 0.116, "dopants": {"Ho": {"effective_coordination_number": 5.4, "oxygen_bond_angstrom": 2.247, "share_of_its_oxygens_on_Si": 0.35, "share_of_its_oxygens_on_Hf": 0.3}, "W": {"effective_coordination_number": 4.47, "oxygen_bond_angstrom": 1.824, "share_of_its_oxygens_on_Si": 0.28, "share_of_its_oxygens_on_Hf": 0.22}}, "Si_O_Si_bridges": 43, "oxygens_on_one_Si": 10, "O_O_bonds": 0}, "structure_from_the_learned_potentials": {"cell_angstrom": [10.5, 10.5, 30.0], "elements": "O Si O O O O O O Si Si O O O Si O O O Si O O Si O O O Si Si O Si Si Si Si O O O O O O Si Si O Si O Si O O O O O Si Si O O O Si O O O Si O O Si O Si O O Si Si O O O O O Hf O O O Hf O O O O O O O O O Hf O Hf O O O O O O O Hf O O O O O Hf O Hf O O O Hf O Hf Hf Hf O O O Hf O Hf Hf O O O Hf Hf O Hf O Hf O O Hf O O O Hf O Hf Hf Hf O Hf O O O O Ho O W O O O O O O W Ho O O O W O Ho O O O O O W Ho", "tags": "11000011000111110101000110110001100010001001010111000100100101010110100021211122221122221212212211122111121222221212111121122122212211111212211111111111111111111111111111", "positions_angstrom": [[7.438, 2.637, 14.249], [0.666, 1.293, 9.296], [7.84, 9.416, 5.727], [8.157, 5.403, 7.517], [1.144, 0.239, 5.974], [3.814, 4.537, 5.715], [5.792, 9.49, 11.003], [6.511, 0.969, 9.762], [5.002, 1.686, 6.25], [2.759, 5.348, 6.677], [5.724, 2.92, 5.504], [8.896, 3.134, 12.256], [3.999, 10.195, 9.312], [2.902, 10.146, 10.526], [3.518, 4.875, 11.687], [3.666, 0.252, 11.823], [7.448, 3.324, 9.025], [6.082, 2.637, 13.313], [1.737, 1.59, 8.096], [9.34, 5.972, 21.114], [8.158, 5.497, 5.889], [0.932, 2.723, 5.776], [3.029, 6.828, 6.096], [9.294, 4.725, 10.032], [0.806, 8.166, 11.298], [9.995, 9.21, 8.78], [10.128, 8.384, 10.165], [9.875, 3.605, 11.083], [6.322, 9.556, 6.293], [4.019, 7.942, 6.712], [8.679, 4.283, 8.567], [5.32, 5.636, 10.081], [5.9, 3.97, 12.354], [1.177, 5.092, 6.576], [6.14, 9.698, 7.911], [0.122, 8.522, 5.731], [9.295, 0.754, 19.213], [4.744, 5.787, 8.574], [5.435, 4.437, 5.958], [9.903, 0.354, 8.829], [4.972, 4.385, 11.091], [5.652, 0.36, 5.633], [0.051, 3.935, 6.354], [9.857, 1.316, 13.992], [9.838, 3.474, 7.749], [4.987, 3.119, 10.075], [8.956, 8.503, 7.767], [1.598, 0.572, 10.383], [3.696, 9.786, 14.704], [6.124, 2.4, 9.145], [4.578, 7.365, 8.148], [5.369, 8.294, 5.88], [9.338, 4.465, 5.4], [5.204, 10.425, 12.25], [8.583, 6.984, 5.489], [2.973, 9.179, 6.621], [10.495, 2.484, 10.128], [1.333, 9.26, 6.578], [5.412, 1.902, 7.795], [1.27, 6.573, 11.587], [9.041, 8.372, 6.145], [6.039, 1.31, 12.398], [1.845, 1.586, 6.476], [0.165, 8.818, 12.59], [5.596, 4.886, 7.521], [9.1, 2.729, 13.888], [5.64, 10.126, 9.436], [3.397, 1.702, 6.067], [2.274, 8.679, 10.78], [3.217, 5.222, 8.26], [0.969, 8.95, 8.135], [6.674, 5.241, 5.26], [6.477, 7.751, 24.314], [1.561, 0.826, 19.036], [10.433, 6.013, 24.687], [4.064, 9.53, 21.055], [8.009, 9.538, 19.343], [9.364, 2.564, 21.022], [2.375, 9.509, 24.735], [5.18, 9.5, 24.684], [2.694, 4.254, 22.911], [10.474, 4.264, 22.724], [6.838, 0.739, 18.925], [9.337, 4.332, 19.113], [2.376, 6.003, 24.728], [7.949, 0.754, 22.923], [6.475, 0.752, 24.311], [7.621, 9.505, 24.74], [0.235, 4.288, 20.571], [10.48, 0.756, 22.727], [4.16, 6.299, 17.152], [10.425, 2.516, 24.678], [2.699, 0.754, 22.919], [1.455, 4.017, 18.815], [5.23, 7.746, 22.726], [7.952, 7.759, 22.93], [2.763, 9.642, 19.437], [3.803, 9.181, 16.175], [6.547, 9.494, 20.78], [5.223, 4.25, 22.718], [2.369, 2.508, 24.729], [1.404, 9.532, 20.942], [5.322, 7.712, 20.563], [9.306, 9.484, 21.032], [8.087, 2.458, 19.298], [10.482, 7.77, 22.735], [9.299, 6.315, 17.08], [7.946, 4.26, 22.917], [3.814, 6.003, 23.201], [7.616, 2.505, 24.729], [9.064, 6.009, 23.214], [1.226, 4.257, 24.307], [2.795, 5.88, 18.893], [5.229, 0.747, 22.723], [1.01, 8.508, 18.678], [5.178, 5.996, 24.679], [5.402, 4.257, 20.574], [4.044, 0.763, 19.116], [0.229, 7.827, 20.673], [7.946, 5.97, 19.498], [5.174, 2.504, 24.676], [6.556, 5.095, 15.845], [1.441, 6.326, 17.366], [1.232, 7.759, 24.317], [1.226, 0.758, 24.312], [1.387, 2.553, 20.906], [3.815, 9.504, 23.206], [7.621, 6.002, 24.738], [9.059, 2.509, 23.204], [6.582, 5.956, 20.934], [10.431, 9.517, 24.698], [3.81, 2.504, 23.2], [4.064, 2.504, 21.05], [3.976, 4.214, 19.103], [3.676, 7.802, 19.207], [5.486, 0.756, 20.56], [1.341, 6.129, 20.369], [6.472, 4.253, 24.306], [0.208, 0.803, 20.613], [9.068, 9.509, 23.218], [2.7, 7.756, 22.922], [2.774, 2.488, 19.424], [9.675, 3.88, 14.827], [2.494, 8.971, 14.003], [4.015, 2.87, 16.752], [2.885, 0.819, 14.796], [10.177, 4.164, 16.917], [2.658, 3.746, 13.873], [5.538, 6.582, 15.963], [6.752, 4.308, 18.915], [8.336, 2.772, 17.27], [4.071, 5.982, 20.996], [9.303, 7.605, 19.27], [6.788, 7.667, 19.074], [6.585, 2.511, 20.745], [10.202, 7.854, 17.415], [0.551, 10.028, 14.208], [1.615, 6.042, 14.124], [4.999, 2.616, 14.508], [1.462, 2.814, 16.098], [3.008, 2.609, 15.286], [0.666, 4.104, 11.991], [2.541, 7.362, 15.718], [6.551, 7.944, 16.179], [4.514, 6.786, 14.525], [0.496, 8.466, 15.862], [5.048, 9.866, 13.778], [8.96, 9.143, 17.395], [1.947, 5.196, 12.632], [6.4, 3.093, 16.427]]}, "structure_after_r2SCAN": {"cell_angstrom": [10.5, 10.5, 30.0], "elements": "O Si O O O O O O Si Si O O O Si O O O Si O O Si O O O Si Si O Si Si Si Si O O O O O O Si Si O Si O Si O O O O O Si Si O O O Si O O O Si O O Si O Si O O Si Si O O O O O Hf O O O Hf O O O O O O O O O Hf O Hf O O O O O O O Hf O O O O O Hf O Hf O O O Hf O Hf Hf Hf O O O Hf O Hf Hf O O O Hf Hf O Hf O Hf O O Hf O O O Hf O Hf Hf Hf O Hf O O O O Ho O W O O O O O O W Ho O O O W O Ho O O O O O W Ho", "tags": "11000011000111110101000110110001100010001001010111000100100101010110100021211122221122221212212211122111121222221212111121122122212211111212211111111111111111111111111111", "positions_angstrom": [[7.493, 2.675, 14.174], [0.669, 1.29, 9.293], [7.84, 9.416, 5.727], [8.157, 5.403, 7.517], [1.144, 0.239, 5.974], [3.814, 4.537, 5.715], [5.816, 9.499, 10.978], [6.542, 0.97, 9.734], [5.002, 1.686, 6.25], [2.759, 5.348, 6.677], [5.724, 2.92, 5.504], [8.868, 3.15, 12.135], [4.015, 10.226, 9.292], [2.928, 10.181, 10.516], [3.528, 4.888, 11.539], [3.723, 0.317, 11.777], [7.448, 3.324, 9.025], [6.14, 2.67, 13.252], [1.737, 1.59, 8.096], [9.461, 6.081, 20.685], [8.158, 5.497, 5.889], [0.932, 2.723, 5.776], [3.029, 6.828, 6.096], [9.319, 4.766, 9.994], [0.838, 8.161, 11.24], [9.995, 9.21, 8.78], [10.134, 8.368, 10.139], [9.891, 3.629, 11.022], [6.322, 9.556, 6.293], [4.019, 7.942, 6.712], [8.679, 4.283, 8.567], [5.39, 5.647, 10.046], [5.93, 4.006, 12.307], [1.177, 5.092, 6.576], [6.14, 9.698, 7.911], [0.122, 8.522, 5.731], [9.446, 0.854, 18.792], [4.744, 5.787, 8.574], [5.435, 4.437, 5.958], [9.903, 0.354, 8.829], [5.005, 4.404, 11.046], [5.652, 0.36, 5.633], [0.051, 3.935, 6.354], [9.907, 1.39, 13.853], [9.838, 3.474, 7.749], [4.991, 3.122, 10.05], [8.956, 8.503, 7.767], [1.612, 0.599, 10.391], [3.702, 9.883, 14.605], [6.131, 2.399, 9.138], [4.578, 7.365, 8.148], [5.369, 8.294, 5.88], [9.338, 4.465, 5.4], [5.256, 10.466, 12.214], [8.583, 6.984, 5.489], [2.973, 9.179, 6.621], [10.495, 2.501, 10.075], [1.333, 9.26, 6.578], [5.412, 1.902, 7.795], [1.3, 6.562, 11.414], [9.041, 8.372, 6.145], [6.104, 1.343, 12.334], [1.845, 1.586, 6.476], [0.205, 8.803, 12.532], [5.596, 4.886, 7.521], [9.133, 2.789, 13.763], [5.653, 10.139, 9.426], [3.397, 1.702, 6.067], [2.303, 8.714, 10.748], [3.217, 5.222, 8.26], [0.969, 8.95, 8.135], [6.674, 5.241, 5.26], [6.617, 7.871, 23.885], [1.708, 0.934, 18.583], [10.573, 6.132, 24.258], [4.211, 9.648, 20.595], [8.133, 9.664, 18.938], [9.522, 2.661, 20.615], [2.515, 9.628, 24.305], [5.32, 9.62, 24.254], [2.833, 4.373, 22.481], [10.614, 4.384, 22.295], [6.964, 0.887, 18.505], [9.455, 4.426, 18.748], [2.516, 6.123, 24.299], [8.089, 0.874, 22.494], [6.615, 0.871, 23.881], [7.761, 9.625, 24.311], [0.377, 4.392, 20.181], [10.62, 0.875, 22.298], [4.168, 6.324, 16.744], [10.565, 2.636, 24.249], [2.839, 0.873, 22.49], [1.588, 4.15, 18.42], [5.37, 7.865, 22.296], [8.092, 7.878, 22.5], [2.928, 9.749, 18.938], [3.708, 9.282, 16.086], [6.697, 9.625, 20.366], [5.363, 4.37, 22.288], [2.509, 2.627, 24.3], [1.575, 9.641, 20.477], [5.455, 7.839, 20.132], [9.464, 9.613, 20.615], [8.26, 2.55, 18.933], [10.622, 7.889, 22.305], [9.271, 6.386, 16.815], [8.086, 4.379, 22.488], [3.954, 6.122, 22.772], [7.756, 2.625, 24.3], [9.204, 6.128, 22.784], [1.366, 4.377, 23.878], [2.906, 5.975, 18.56], [5.369, 0.867, 22.293], [1.097, 8.617, 18.238], [5.318, 6.116, 24.25], [5.544, 4.371, 20.164], [4.204, 0.865, 18.675], [0.383, 7.967, 20.275], [8.093, 6.09, 19.051], [5.314, 2.623, 24.247], [6.503, 5.079, 15.387], [1.421, 6.397, 17.024], [1.371, 7.878, 23.888], [1.366, 0.877, 23.883], [1.537, 2.653, 20.464], [3.955, 9.624, 22.777], [7.761, 6.121, 24.309], [9.199, 2.628, 22.775], [6.71, 6.063, 20.469], [10.571, 9.636, 24.269], [3.95, 2.624, 22.77], [4.209, 2.603, 20.607], [4.106, 4.355, 18.73], [3.8, 7.889, 18.785], [5.616, 0.881, 20.142], [1.465, 6.244, 20.008], [6.611, 4.372, 23.876], [0.381, 0.9, 20.185], [9.208, 9.628, 22.789], [2.84, 7.876, 22.493], [2.926, 2.591, 18.964], [9.766, 4.01, 14.555], [2.559, 9.068, 13.821], [4.001, 2.867, 16.661], [2.893, 0.892, 14.64], [10.292, 4.319, 16.616], [2.776, 3.859, 13.752], [5.513, 6.576, 15.513], [6.845, 4.391, 18.434], [8.498, 2.897, 16.915], [4.197, 6.107, 20.575], [9.409, 7.75, 18.909], [6.907, 7.797, 18.649], [6.736, 2.644, 20.344], [10.244, 7.922, 17.062], [0.599, 10.123, 14.038], [1.563, 6.089, 13.957], [5.039, 2.627, 14.432], [1.495, 2.889, 15.878], [3.068, 2.67, 15.142], [0.704, 4.086, 11.911], [2.548, 7.426, 15.437], [6.524, 7.935, 15.732], [4.43, 6.831, 14.119], [0.523, 8.485, 15.498], [5.095, 9.931, 13.746], [9.015, 9.225, 16.975], [1.967, 5.215, 12.506], [6.49, 3.201, 16.331]]}, "notes_on_the_results": {"known_limit": "Where our DFT code holds a lanthanide's 4f shell in the core, it uses pslibrary's PAW files with an added f projector. That projector was set by agreement with VASP, so a repeat in VASP isn't wholly independent. "}, "run_times": ["melt and quench of 2 cells with the learned potential PET-MAD, 64 runs (170 atoms): 2,266 to 6,085 s each on 4 vCPUs (AMD EPYC, Intel Xeon).", "r²SCAN relaxation in our DFT code, 127 runs (170 atoms): 151 to 2,371 s each on 16 vCPUs (AMD EPYC, Intel Xeon).", "HSE06 single point in our DFT code, 4 runs (170 atoms): 523 to 592 s each on 16 vCPUs (AMD EPYC)."]}